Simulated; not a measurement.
{"formula": "Rh5BeGa4", "space_group": "P4/mmm", "property": "relaxed structure and formation energy", "method": {"name": "r²SCAN", "program": "dft", "known_error": "On alloys and other crystals with few anions or none in our tests, it missed measured formation enthalpies by 0.05 eV per atom and volumes by 1.5% on average. Its competing phases and elements may have used any of our builds. Put on one zero, their energies agreed within 0.13 meV per atom in nine of ten, but about one magnetic run in fifty ended in another state."}, "notes": ["A learned potential took the relaxation's first steps, and DFT finished it. No distortion of lower symmetry was looked for, except any that an order of spins or orbitals brings, so the crystal may be unstable against one.", "The hull is built from a list of measured and predicted phases of these elements, in the same method. Most of those were relaxed by a learned potential and then loosely by DFT, which in a few left the potential's cell as it was.", "In our tests the cohesive energies of 22 transition metals missed by 0.4 eV per atom on average, and a compound carries its elements' errors in proportion.", "The states at the Fermi level are averaged over about 0.1 eV.", "A label such as Rh1 counts that element's sites, in the structure's order.", "The formation energy is relative to fcc Rh, hcp Be and α-Ga.", "Our list of phases has no other structure of this formula, so none was compared."], "structure": {"cell": {"a": 2.959, "c": 14.787}, "sites": [["Rh", "1a", 0, 0, 0], ["Rh", "2g", 0, 0, 0.2043], ["Rh", "2g", 0, 0, 0.4081], ["Be", "1d", 0.5, 0.5, 0.5], ["Ga", "2h", 0.5, 0.5, 0.1034], ["Ga", "2h", 0.5, 0.5, 0.3111]], "relaxed_in": "r²SCAN", "before_relaxation": {"source": "a calculated one from the Open Quantum Materials Database", "space_group": "P4/mmm", "cell": {"a": 2.988, "c": 14.953}, "sites": [["Rh", "1a", 0, 0, 0], ["Rh", "2g", 0, 0, 0.2048], ["Rh", "2g", 0, 0, 0.4088], ["Be", "1d", 0.5, 0.5, 0.5], ["Ga", "2h", 0.5, 0.5, 0.1035], ["Ga", "2h", 0.5, 0.5, 0.3116]]}}, "values": {"formation_energy_eV_per_atom": -0.727, "energy_above_hull_meV_per_atom": 11, "cohesive_energy_eV_per_atom": 4.96, "band_gap_eV": 0.0, "states_at_fermi_level_per_eV_per_atom": 0.2, "unenhanced_sommerfeld_coefficient_mJ_per_K2_per_mol_of_atoms": 0.47, "density_g_per_cm3": 10.29, "volume_Å3_per_atom": 12.95, "magnetic_order": "none", "dimensions_of_bonding": 3, "is_polar": false, "nearest_neighbours_Å": {"Rh–Be": 2.49, "Rh–Ga": 2.54}, "neighbours": {"Rh1": "8 Ga at 2.59 Å and 6 Rh (4 at 2.96 and 2 at 3.02 Å)", "Rh2": "8 Ga (4 at 2.57 and 4 at 2.62 Å) and 6 Rh (4 at 2.96, 1 at 3.01 and 1 at 3.02 Å)", "Rh3": "4 Be at 2.49 Å, 4 Ga at 2.54 Å and 6 Rh (1 at 2.72, 4 at 2.96 and 1 at 3.01 Å)", "Be": "8 Rh at 2.49 Å and 2 Ga at 2.79 Å", "Ga1": "8 Rh (4 at 2.57 and 4 at 2.59 Å) and 4 Ga at 2.96 Å", "Ga2": "8 Rh (4 at 2.54 and 4 at 2.62 Å), 1 Be at 2.79 Å and 4 Ga at 2.96 Å"}, "shortest_distances_of_other_pairs_Å": {"Be–Be": 2.96}, "lowest_mixture_of_other_formulas": [{"formula": "Rh6BeGa5", "space_group": "Cmmm", "share_of_atoms": 0.6, "formation_energy_eV_per_atom": -0.738, "structure_is_by_analogy": true}, {"formula": "Rh4BeGa3", "space_group": "P4/mmm", "share_of_atoms": 0.4, "formation_energy_eV_per_atom": -0.738, "structure_is_by_analogy": true}], "energy_above_that_mixture_meV_per_atom": 11}, "notes_on_the_results": {"notes": ["The relaxed crystal is itself among the listed phases, one from OQMD.", "No lower state came from starting with parallel spins."]}, "run_times": {"relaxation_and_ground_state": ["The learned potential PET-MAD, first guess at the structure, which DFT may not use (10 atoms): 16 s on 4 vCPUs (AMD EPYC).", "r²SCAN single point, 5 runs (10 atoms): from 9 s (288 k-points, light settings) to 18 s (676 k-points) on 4 vCPUs (Intel Xeon), summing to 71 s.", "r²SCAN relaxation, 2 runs (10 atoms): 8 s (324 k-points, 5 steps) and 17 s (676 k-points, 4 steps) on 16 vCPUs (Intel Xeon).", "r²SCAN single point with band energies (10 atoms, 507 k-points, bands at 175 k-points): 11 s on 16 vCPUs (Intel Xeon).", "Together these used 15 vCPU-minutes."]}}